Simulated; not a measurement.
{"formula": "CaAgZn", "space_group": "Pnma", "property": "orbital make-up of the electronic states", "method": {"name": "r²SCAN, with Löwdin's projections of the states", "program": "our DFT code", "known_error": "In our tests on 61 crystals, our DFT code and VASP agreed within 0.05 eV on a centre and 1 point on a share nine times in ten, but another choice of orbitals often changes a share by 10 to 60% of itself, and typically moves a centre by 0.1 eV, or by 0.3 for an early metal's d and 0.7 for a metal's p."}, "notes": ["Our DFT code projects the states on free atoms' orbitals, made orthogonal by Löwdin's method, and our own script averages over energy, so counts and shares are approximate.", "A shell's centre is the mean energy of the middle 80% of its filled states, over all its element's atoms, and its marks are the means around their 10% and 90% points. Its count includes its share of the bonds, so a formally empty shell has one too.", "In our tests against measurement (in arXiv:1505.05245 and arXiv:2007.11150), r²SCAN put the d states of Zn and Cd 1.6 to 3.2 eV too high.", "Energies are from the Fermi level, and states are counted down to −12 eV, or −17 for Zn 3d. A shell may have gaps between its marks, so its centre is a mean and needn't be a level. Weight in a distant band can pull a mark far out, and the centre too.", "Densities of states are of both spins, and are converged to about 5%, except beside narrow peaks and in dips. Those at the Fermi level are averaged over about 0.1 eV, so beside a steep edge they take in its tail.", "The empty d shell of Ca is projected on for the shares, and not for the counts.", "The d shell of Ca is wide enough to take in part of the neighbours' states, so its weight at the Fermi level can be too high."], "caution": "Some of these results are doubtful; see the notes after them.", "structure": {"cell": {"a": 7.366, "b": 4.63, "c": 7.667}, "sites": [["Ca", "4c", 0.0027, 0.25, 0.1984], ["Ag", "4c", 0.3077, 0.25, 0.9107], ["Zn", "4c", 0.1856, 0.25, 0.5839]], "relaxed_in": "r²SCAN", "starting_structure": "a calculated one from the Open Quantum Materials Database"}, "values": {"filled_shells": {"Ag 4d": {"electrons_per_atom": 9.9, "centre_eV": -5.16, "lower_mark_eV": -6.0, "upper_mark_eV": -4.7}, "Zn 3d": {"electrons_per_atom": 10.0, "centre_eV": -7.44, "lower_mark_eV": -7.5, "upper_mark_eV": -7.2}}, "states_at_the_fermi_level_per_eV_per_atom": 0.55, "mean_states_per_eV_per_atom_in_ranges_from_the_fermi_level": {"−1.5 to 0 eV": 0.37, "−0.3 to 0 eV": 0.52, "0 to 0.3 eV": 0.56, "0 to 1.5 eV": 0.51}, "shares_at_the_fermi_level_percent": {"Ca 3d": 35, "Ag 4d": 2, "the rest": 62}, "states_at_the_fermi_level_per_eV_per_atom_of_its_element": {"Ca 3d": 0.58, "Ag 4d": 0.035, "Zn 3d": 0.005}}, "ground_state": {"method": "r²SCAN", "program": "our DFT code", "energy_above_hull_meV_per_atom": 0, "magnetic_order": "none"}, "notes_on_the_results": {"notes": ["Within 1.5 eV of the Fermi level the density of states, per eV and atom and averaged over about 0.1 eV, is highest (0.58) at +0.15 eV. Within 1.5 eV of the Fermi level it is lowest (0.25) at −1.15 eV.", "The rest of the states lies in shells that aren't named, such as most elements' outer s, or in no orbital, as between the atoms. At the Fermi level it is so large that the named shells are a poor description. Most metals' empty p shells aren't projected on, so their neighbours' counts and shares take in part of that weight."]}, "run_times": {"this_property": ["Our DFT code, r²SCAN single point with density of states, 2 runs (12 atoms, 200 k-points, 1,134-point k-mesh for the density of states): 34 to 35 s each on 16 vCPUs (Intel Xeon).", "Of these, the runs added for the analysis of the shells (methods run: r²SCAN) used 9.1 vCPU-minutes.", "Of these, the runs added for the analysis of the Fermi level (methods run: r²SCAN) used 9.3 vCPU-minutes.", "A calculation may also rest on runs that weren't added for it."]}}